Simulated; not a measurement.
{"formula": "Na2Sr2NpO6", "space_group": "C2/m", "property": "magnetic ground state among collinear orders", "method": {"name": "r²SCAN+U (U = 1 eV on Np)", "program": "dft", "known_error": "Our tests don't give its error for the magnetic order of a compound of Np or Pu, and it can choose the wrong order, or give one to a crystal that really has none."}, "notes": ["The moments are spins alone, and a site's is that within a sphere whose radius is about 0.4 of its atom's shortest bond.", "A label such as O1 counts that element's sites, in the structure's order.", "The values with spin–orbit coupling rest on a further run, with no atom moved and the spins started along c. All the others leave it out. A small change in an actinide's spin doesn't show that the coupling matters little.", "The moments on neptunium are the spins alone, without the orbital moment, which opposes the spin and is usually as large or larger. The real moments on neptunium, and their order, may be quite different, or they may vanish.", "With spin–orbit coupling a gap in r²SCAN+U is usually too narrow, so it needn't be nearer the real one than the gap without."], "caution": "Some of these results are doubtful; see the notes after them.", "values": {"magnetic_order": "ferromagnetic", "kind_of_order_is_decided_in_this_method": false, "net_moment_μB_per_formula_unit": 1.0, "magnetisation_T": 0.062, "site_moments_μB": {"Np": 1.06, "O1": -0.05, "O2": -0.05}, "with_spin_orbit": {"sizes_of_spin_moments_μB": {"Np": 0.98}, "net_spin_moment_μB_per_formula_unit": 0.95}, "without_it_on_the_same_k_points": {"sizes_of_spin_moments_μB": {"Np": 1.06}, "net_spin_moment_μB_per_formula_unit": 1.0}, "list_of_orders": [{"order": "spins opposed in all of the Np–Np pairs at 5.86 Å and none at 6.17 Å", "energy_meV_per_magnetic_atom": 0.0}, {"order": "parallel spins", "energy_meV_per_magnetic_atom": 0}, {"order": "spins opposed in none of the Np–Np pairs at 5.86 Å and all at 6.17 Å", "energy_meV_per_magnetic_atom": 0.1}, {"order": "spins opposed in none of the Np–Np pairs at 5.86 Å and half at 6.17 Å", "energy_meV_per_magnetic_atom": 0.1}]}, "structure": {"cell": {"a": 6.278, "b": 10.617, "c": 5.862, "beta": 106.34}, "sites": [["Na", "4g", 0, 0.1464, 0], ["Sr", "4h", 0, 0.3377, 0.5], ["Np", "2c", 0, 0, 0.5], ["O", "4i", 0.2144, 0, 0.292], ["O", "8j", 0.1882, 0.1463, 0.6982]], "relaxed_in": "r²SCAN+U (U = 1 eV on Np)", "starting_structure": "a calculated one from the Alexandria database"}, "ground_state": {"method": "r²SCAN+U", "program": "dft", "energy_above_hull_meV_per_atom": 86}, "notes_on_the_results": {"notes": ["By their coarse meshes of k-points, the list's energies can be several meV off.", "The lowest orders that were compared lie within 1 meV per magnetic atom of each other, so in this method the crystal would order only below about 10 K, if at all, unless other pairs of spins couple more strongly.", "The magnetic order is undecided, since the lowest states are too close to rank with confidence. One of them has opposed spins and no net moment, and the values are for another.", "This is the lowest state found from seven collinear starts. The list's distances and energies, per Np, are from rougher runs with fewer k-points, on the structure relaxed from parallel spins. With the full k-points, and relaxed only where that promised a gain, the best other state lies within 0.1 meV per Np of it. The gap depends on the order: in r²SCAN+U and on the same k-points, another state, with opposed spins and no net moment, has a gap that is 0.08 eV wider. The list leaves out further states, from +0.2 up.", "The electrons with a U may settle in several states, and this is the lowest that a search found in this cell."]}}